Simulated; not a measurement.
{"title": "The residual resistivity of IrAl (CsCl type) with a long-range order of 0.51", "composition, at.%": {"Ir": 50.0, "Al": 50.0}, "the perfect crystal": "IrAl (CsCl type), Pm-3m (221)", "series": ["The residual resistivity of IrAl (CsCl type) as it loses its order", "The residual resistivity of aluminides with a long-range order of about 0.5"], "method": "The Kubo–Greenwood formula, summed by our own script on the levels and velocities of plane-wave PAW DFT in VASP 6.6.1, in r²SCAN, PBEsol and LDA, all on structures that PBEsol relaxed at 400 eV on 2×2×2 k-points. Each method has one self-consistent run on each cell, on 8 other inequivalent k-points, at 400 eV, with a Gaussian smearing of 0.1 eV and the PBE PAW datasets Al and Ir. The runs have no spin, and no moments were tried. A periodic cell conducts perfectly by itself, so each one's conductivity, as a mean over directions, was summed with an added scattering rate η of 0.1 to 0.5 eV (a Lorentzian's half width), and fitted to 1/(ρ + aη) + cη. The result is the cells' mean ρ, and the extrapolation is our own. The atoms are at rest, so it leaves out phonons, as well as grain boundaries, surfaces, spin–orbit coupling and localisation beyond the cell.", "structures found by": "Three supercells of different shapes each had 106 Ir and 106 Al sites. In each, 26 random atoms of each element swapped places. The long-range order is 1 less the shares of each element's sites that hold the other, so that 0 is random. Each cell was shaken and relaxed on the learned potential PET-MAD, and PBEsol then relaxed its atoms and its cell. The disorder is frozen in, and wasn't annealed. We didn't calculate whether the crystal would hold so much, or would hold it in this form, so a real film may instead have other defects, clusters or a second phase.", "our tests": "We compared about 680 of our results with about 3 defects for each 100 sites, in PBEsol, with the dilute limit by another method and program, which they needn't match exactly. In hosts with ample carriers, about 530 defects with no spin gave a median of 0.99 times that limit, with four fifths between 0.78 and 1.22 times, and all between 0.3 and 2.5. Another 70 weak scatterers, whose limit is under 5 µΩ·cm, gave 0.8 to 2.3 times, and 34 that were run with spin 0.2 to 1.9. In semimetals and other hosts with few carriers, 46 gave 0.1 to 3.3 times. That leaves out the cases that we call unresolved and ten whose guests lay in another place, and no larger amount was compared. The functionals share these errors, so their spread is no bound on them.", "lab check": "This method narrowly passed its lab check on crystals. r²SCAN (or PBEsol, for three with moments) was off by a factor of 1.32 on average, where our limit for passing is 1.35, against the measured residual resistivities of 21 crystals with 2 to 26% of vacancies or solutes. It gave 0.6 to 1.3 times the measured value, but 3.5 times for one nitride whose perfect crystal is unstable. It put in the right order all ten pairs that differ only in amount, and whose measured values differ by over 20%. None had interstitials or exchanged atoms, and none was of NiAl, TiN, Ru, Mo, Rh or Ir.", "doubts": ["Spin–orbit coupling, which these values lack, raised the resistivity of a lone defect of their sort by 46% in our other runs.", "Some of these results are doubtful; see the notes after them."], "results": {"r²SCAN": {"the residual resistivity, in µΩ·cm": 221, "the same from each cell alone, µΩ·cm": [210, 231, 224], "the same from η of 0.2 to 0.6 eV, µΩ·cm": 217, "the same for the perfect crystal, which should give zero, µΩ·cm": 1.2, "states at the Fermi level, per eV and atom": 0.38, "the perfect crystal's states there": 0.18, "energy over the perfect crystal, eV per atom": 0.408}, "PBEsol": {"the residual resistivity, in µΩ·cm": 211, "the same from each cell alone, µΩ·cm": [199, 220, 215], "the same from η of 0.2 to 0.6 eV, µΩ·cm": 208, "the same for the perfect crystal, which should give zero, µΩ·cm": 2.0, "states at the Fermi level, per eV and atom": 0.42, "the perfect crystal's states there": 0.19, "energy over the perfect crystal, eV per atom": 0.37}, "LDA": {"the residual resistivity, in µΩ·cm": 208, "the same from each cell alone, µΩ·cm": [196, 216, 211], "the same from η of 0.2 to 0.6 eV, µΩ·cm": 205, "the same for the perfect crystal, which should give zero, µΩ·cm": 2.2, "states at the Fermi level, per eV and atom": 0.42, "the perfect crystal's states there": 0.19, "energy over the perfect crystal, eV per atom": 0.375}}, "the methods' range, as % of their mean": 6, "the relaxed cells, in PBEsol": {"density, g/cm³": 12.9, "the perfect crystal's density, g/cm³": 13.6, "swelling over the perfect crystal with as many sites, % by volume (unsure by 0.5 points or more)": 5.5, "the largest principal strain of any cell against the perfect crystal, at equal volumes, % (unsure by up to 2 points)": 10.6, "rms move of the atoms from their sites, Å": 0.39, "shortest and typical distance from an atom of the first element to the nearest of the second, Å": {"Al–Al": [2.52, 2.67], "Al–Ir": [2.32, 2.51], "Ir–Ir": [2.57, 2.72]}}, "the first cell": {"vectors, Å": [[-0.049, -12.904, 6.658], [2.818, -6.046, -12.536], [13.946, 3.141, 3.037]], "atoms, Å": [["Al", 4.05, -10.87, -7.91], ["Al", 4.17, -17.47, -4.02], ["Al", 4.17, -14.13, -4.73], ["Al", 4.14, -14.49, -0.84], ["Al", 4.26, -11.24, -4.38], ["Al", 4.07, -10.83, -1.6], ["Al", 4.09, -11.54, 2.06], ["Al", 4.03, -11.07, 4.85], ["Al", 4.29, -7.83, -7.73], ["Al", 2.7, -9.61, -5.96], ["Al", 4.16, -7.5, -4.66], ["Al", 4.24, -8.19, -1.43], ["Al", 2.49, -9.82, 0.55], ["Al", 3.9, -7.88, 1.66], ["Al", 3.92, -8.44, 5.08], ["Al", 4.16, -5.05, 1.91], ["Al", 6.99, -10.73, -7.98], ["Al", 4.07, -1.57, 1.47], ["Al", 6.97, -17.39, -3.92], ["Al", 6.97, -14.2, -4.69], ["Al", 6.93, -14.49, -0.92], ["Al", 6.99, -11.33, -4.22], ["Al", 5.43, -12.89, -2.59], ["Al", 6.98, -10.74, -1.64], ["Al", 6.99, -11.6, 2.0], ["Al", 6.81, -11.13, 4.77], ["Al", 5.55, -9.63, -5.94], ["Al", 6.92, -7.6, -4.75], ["Al", 5.53, -9.76, 0.41], ["Al", 6.92, -7.73, 1.47], ["Al", 7.0, -8.43, 5.22], ["Al", 9.94, -14.12, -4.56], ["Al", 6.81, -4.85, -4.43], ["Al", 7.06, -4.3, -1.89], ["Al", 5.58, -6.18, -0.26], ["Al", 7.09, -4.96, 1.91], ["Al", 5.54, -6.89, 3.54], ["Al", 7.06, -4.61, 4.49], ["Al", 5.61, -3.39, 0.22], ["Al", 7.08, -1.41, 1.39], ["Al", 5.46, 0.21, -0.24], ["Al", 9.85, -4.69, -10.74], ["Al", 9.96, -14.42, -1.04], ["Al", 8.39, -12.35, -6.34], ["Al", 9.87, -11.34, -4.29], ["Al", 8.42, -12.94, -2.63], ["Al", 9.84, -10.91, -1.58], ["Al", 9.66, -11.01, 4.61], ["Al", 8.44, -9.58, -5.96], ["Al", 9.78, -7.54, -4.88], ["Al", 9.66, -8.11, -1.49], ["Al", 8.52, -9.78, 0.36], ["Al", 9.82, -7.65, 1.63], ["Al", 8.3, -9.31, 3.12], ["Al", 8.55, -10.07, 6.93], ["Al", 9.73, -4.29, -8.09], ["Al", 8.29, -6.16, -6.81], ["Al", 9.8, -4.75, -4.33], ["Al", 8.52, -6.02, -0.36], ["Al", 8.38, -3.15, -5.99], ["Al", 9.64, -13.84, 1.81], ["Al", 9.54, -1.85, -1.43], ["Al", 9.71, -1.21, 1.49], ["Al", 12.41, -7.91, -7.54], ["Al", 12.65, -11.41, -4.34], ["Al", 12.52, -10.98, -1.45], ["Al", 12.31, -11.39, 2.06], ["Al", 12.78, -11.0, 4.67], ["Al", 11.32, -9.75, -6.03], ["Al", 12.8, -7.54, -4.69], ["Al", 11.24, -9.21, -3.36], ["Al", 12.59, -7.99, -1.37], ["Al", 12.45, -7.75, 1.55], ["Al", 12.5, -8.2, 5.12], ["Al", 11.22, -9.77, 6.97], ["Al", 12.56, -4.25, -8.08], ["Al", 12.49, -4.63, -4.37], ["Al", 12.38, -4.53, -1.49], ["Al", 12.31, -5.0, 1.68], ["Al", 15.47, -11.31, -4.43], ["Al", 12.56, -1.33, -5.0], ["Al", 12.51, -1.74, -1.48], ["Al", 12.55, -1.29, 1.37], ["Al", 10.99, -3.04, 2.98], ["Al", 12.53, -1.95, 5.12], ["Al", 11.17, 0.32, -0.33], ["Al", 12.73, 1.36, 1.81], ["Al", 15.37, -4.37, -8.04], ["Al", 15.23, -14.35, -0.94], ["Al", 15.38, -10.98, -1.53], ["Al", 15.32, -11.36, 2.2], ["Al", 15.17, -8.04, -1.42], ["Al", 13.92, -9.84, 0.49], ["Al", 1.32, -10.88, -1.62], ["Al", 1.25, -11.62, 2.1], ["Al", 1.17, -11.03, 4.93], ["Al", 13.96, -5.93, -6.4], ["Al", 15.39, -4.69, -4.53], ["Al", 15.34, -4.4, -1.49], ["Al", 1.4, -8.03, -1.34], ["Al", 15.44, -1.38, -4.88], ["Al", 1.52, -4.82, -4.51], ["Al", 1.56, -4.41, -1.73], ["Al", 13.94, -3.02, 2.94], ["Al", 1.41, -5.11, 1.91], ["Al", 4.2, -7.65, -11.12], ["Ir", 16.71, -9.6, -5.88], ["Ir", 2.76, -18.84, -5.84], ["Ir", 2.76, -16.04, -5.58], ["Ir", 2.77, -15.42, -2.75], ["Ir", 2.8, -12.37, -6.11], ["Ir", 2.71, -12.54, -3.0], ["Ir", 2.72, -12.37, -0.05], ["Ir", 2.66, -12.92, 3.87], ["Ir", 2.75, -9.07, -9.42], ["Ir", 2.75, -9.42, -3.26], ["Ir", 2.72, -9.68, 3.07], ["Ir", 2.81, -6.26, -9.31], ["Ir", 4.33, -4.36, -8.12], ["Ir", 2.91, -6.13, -6.44], ["Ir", 4.21, -4.88, -4.36], ["Ir", 2.84, -6.51, -2.74], ["Ir", 4.3, -4.44, -1.71], ["Ir", 3.1, -6.28, -0.07], ["Ir", 2.84, -6.61, 3.56], ["Ir", 2.84, -3.28, -6.12], ["Ir", 4.13, -14.05, 1.68], ["Ir", 2.82, -2.83, -3.4], ["Ir", 4.14, -1.8, -1.22], ["Ir", 2.79, -3.59, 0.32], ["Ir", 2.81, 0.16, 0.02], ["Ir", 5.61, -16.05, -5.73], ["Ir", 5.57, -15.3, -2.87], ["Ir", 5.78, -12.3, -6.18], ["Ir", 5.5, -12.25, -0.08], ["Ir", 5.46, -12.94, 3.76], ["Ir", 5.55, -9.25, -9.47], ["Ir", 6.95, -8.23, -7.4], ["Ir", 5.63, -9.33, -3.37], ["Ir", 7.06, -8.2, -0.99], ["Ir", 5.66, -9.5, 2.96], ["Ir", 5.72, -10.05, 6.73], ["Ir", 5.66, -6.34, -9.29], ["Ir", 7.15, -4.27, -7.93], ["Ir", 5.69, -5.99, -6.44], ["Ir", 5.63, -6.52, -2.77], ["Ir", 5.57, -3.26, -6.04], ["Ir", 6.88, -14.09, 1.58], ["Ir", 5.55, -2.74, -3.36], ["Ir", 6.85, -1.65, -1.22], ["Ir", 5.57, -3.16, 2.91], ["Ir", 9.79, -8.11, -7.43], ["Ir", 8.4, -15.37, -2.94], ["Ir", 8.29, -12.37, -0.2], ["Ir", 9.53, -11.19, 2.04], ["Ir", 8.23, -12.97, 3.77], ["Ir", 8.52, -9.37, -3.42], ["Ir", 9.62, -8.53, 5.2], ["Ir", 12.56, -13.92, -4.69], ["Ir", 8.4, -6.37, -9.44], ["Ir", 8.39, -6.45, -3.05], ["Ir", 9.87, -4.43, -1.78], ["Ir", 9.75, -5.06, 1.89], ["Ir", 8.17, -6.73, 3.43], ["Ir", 9.76, -4.67, 4.54], ["Ir", 8.31, -2.87, -3.52], ["Ir", 8.28, -3.57, 0.23], ["Ir", 8.4, -2.91, 2.93], ["Ir", 8.45, 0.31, -0.18], ["Ir", 10.2, 1.3, 1.71], ["Ir", 11.21, -15.75, -3.04], ["Ir", 12.53, -14.39, -0.94], ["Ir", 10.96, -12.36, -6.32], ["Ir", 11.12, -12.77, -2.65], ["Ir", 11.07, -12.42, 0.15], ["Ir", 11.13, -12.84, 3.86], ["Ir", 11.1, -9.51, 0.24], ["Ir", 11.18, -9.39, 3.16], ["Ir", 12.49, -7.81, 7.91], ["Ir", 11.18, -6.15, -9.05], ["Ir", 11.26, -6.0, -6.18], ["Ir", 11.2, -6.59, -3.04], ["Ir", 10.99, -6.44, -0.24], ["Ir", 11.1, -6.7, 3.55], ["Ir", 12.48, -4.49, 4.44], ["Ir", 11.08, -6.29, 6.15], ["Ir", 10.99, -3.22, -6.17], ["Ir", 11.09, -2.64, -3.42], ["Ir", 11.05, -3.05, 0.38], ["Ir", 11.16, -0.44, 3.63], ["Ir", 13.96, -15.49, -2.88], ["Ir", 13.95, -12.77, -2.58], ["Ir", 13.9, -12.37, 0.29], ["Ir", 13.97, -0.17, -3.13], ["Ir", 1.42, -14.14, 1.7], ["Ir", 13.86, -9.62, -5.9], ["Ir", 15.23, -7.55, -4.8], ["Ir", 13.86, -9.52, -3.08], ["Ir", 13.93, -9.32, 2.96], ["Ir", 13.77, -9.95, 6.76], ["Ir", 14.06, -6.09, -2.77], ["Ir", 13.86, -6.17, 0.03], ["Ir", 13.92, -6.48, 3.17], ["Ir", 1.28, -7.64, 1.46], ["Ir", 13.95, -6.32, 5.97], ["Ir", 4.16, -14.4, -7.39], ["Ir", 13.91, -3.37, -6.09], ["Ir", 13.95, -3.03, -3.1], ["Ir", 13.93, -3.17, 0.34], ["Ir", 13.9, 0.1, -0.29], ["Ir", 1.45, -1.81, -1.26], ["Ir", 13.95, -0.55, 3.34]]}, "notes_on_the_results": {"doubts": ["In the relaxation up to 15% of a cell's atoms on sites moved by over 0.6 Å, so the lattice has partly rebuilt itself, and the name says only how it began.", "A cell changed its shape by 11%, which a film's surroundings might not allow.", "A relaxation stopped early, with forces of up to 0.19 eV/Å and pressures of up to 0.1 GPa."]}, "run_times": ["relaxations with the learned potential PET-MAD, and not DFT, 4 runs (212 atoms): 33 to 1,130 s each on 4 vCPUs (AMD EPYC).", "PBEsol relaxation, in VASP, 7 runs (212 atoms): 726 to 7,706 s each on 32 vCPUs (AMD EPYC, Intel Xeon).", "r²SCAN single point with optical matrix elements, in VASP, 6 runs (212 atoms): 1,702 to 4,384 s each on 32 vCPUs (AMD EPYC, Intel Xeon).", "PBEsol single point with optical matrix elements, in VASP, 6 runs (212 atoms): 1,143 to 3,840 s each on 32 vCPUs (AMD EPYC, Intel Xeon).", "LDA single point with optical matrix elements, in VASP, 6 runs (212 atoms): 776 to 3,439 s each on 32 vCPUs (AMD EPYC, Intel Xeon)."]}